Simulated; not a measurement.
{"formula": "Sr3SbN", "space_group": "P6_3/mmc", "property": "orbital make-up of the electronic states", "method": {"name": "r²SCAN+rVV10, with Löwdin's projections of the states", "program": "our DFT code", "known_error": "In our tests on 61 crystals, our DFT code and VASP agreed within 0.05 eV on a centre and 1 point on a share nine times in ten, but another choice of orbitals often changes a share by 10 to 60% of itself, and typically moves a centre by 0.1 eV, or by 0.3 for an early metal's d and 0.7 for a metal's p."}, "notes": ["Our DFT code projects the states on free atoms' orbitals, made orthogonal by Löwdin's method, and our own script averages over energy, so counts and shares are approximate.", "A shell's centre is the mean energy of the middle 80% of its filled states, over all its element's atoms, and its marks are the means around their 10% and 90% points. Its count includes its share of the bonds, so a formally empty shell has one too.", "What a shell has below the lowest energy that is counted, as in the 2s bands of N, O and F, is left out, so its count can be short.", "Energies are from the valence-band top, and states are counted down to −12 eV, or −17 for Sb 5s. A shell may have gaps between its marks, so its centre is a mean and needn't be a level. Weight in a distant band can pull a mark far out, and the centre too.", "The shares of the highest filled and the lowest empty state are means over any states that are degenerate with them. Those within 0.3 eV can differ, since a flatter band nearby can outweigh that state.", "The rest of the states lies in shells that aren't named, such as most elements' outer s, or in no orbital, as between the atoms. At the lowest empty state it is so large that the named shells are a poor description. Most metals' empty p shells aren't projected on, so their neighbours' counts and shares take in part of that weight.", "The empty d shell of Sr is projected on for the shares, and not for the counts.", "The d shell of Sr is wide enough to take in part of the neighbours' states, so its weight in the filled states can be too high.", "These states are calculated without spin–orbit coupling, which would split Sb 5p.", "The remaining notes are on the crystal's structure and ground state.", "Without spin–orbit coupling, a narrow gap in r²SCAN+rVV10 of a compound of Sb, Te, Hg or Tl can be too wide as well as too narrow."], "structure": {"cell": {"a": 7.191, "c": 6.295}, "sites": [["Sr", "6h", 0.8439, 0.6878, 0.25], ["Sb", "2c", "1/3", "2/3", 0.25], ["N", "2a", 0, 0, 0]], "relaxed_in": "r²SCAN+rVV10", "starting_structure": "a calculated one from the Alexandria database"}, "values": {"filled_shells": {"Sb 5s": {"electrons_per_atom": 1.8, "centre_eV": -8.51, "lower_mark_eV": -8.6, "upper_mark_eV": -8.4}, "Sb 5p": {"electrons_per_atom": 4.9, "centre_eV": -1.68, "lower_mark_eV": -2.6, "upper_mark_eV": -1.0}, "N 2p": {"electrons_per_atom": 4.8, "centre_eV": -1.49, "lower_mark_eV": -2.3, "upper_mark_eV": -0.8}}, "shares_within_0.3_eV_of_the_valence_band_top_percent": {"N 2p": 63, "Sb 5p": 23, "Sr 4d": 11, "the rest": 3}, "shares_within_0.3_eV_of_the_conduction_band_bottom_percent": {"Sr 4d": 56, "N 2p": 3, "Sb 5s": 1, "Sb 5p": 1, "the rest": 39}, "shares_of_the_highest_filled_state_percent": {"N 2p": 64, "Sb 5p": 32, "Sr 4d": 1, "the rest": 3}, "shares_of_the_lowest_empty_state_percent": {"Sr 4d": 56, "the rest": 43}}, "ground_state": {"method": "r²SCAN+rVV10", "program": "our DFT code", "energy_above_hull_meV_per_atom": 28, "magnetic_order": "none"}, "notes_on_the_results": {"notes": ["The remaining notes are on the crystal's structure and ground state.", "The crystal lies 28 meV per atom above another structure of this formula, one from the Materials Project in space group Pm-3m."]}, "run_times": {"this_property": ["Our DFT code, r²SCAN+rVV10 single point with density of states, 2 runs (10 atoms, 4×4×4 k-mesh, 9×9×9 k-mesh for the density of states): 14 to 17 s each on 16 vCPUs (AMD EPYC).", "Of these, the runs added for the analysis of the shells (methods run: r²SCAN+rVV10) used 3.7 vCPU-minutes.", "Of these, the runs added for the analysis of the band edges (methods run: r²SCAN+rVV10) used 4.5 vCPU-minutes.", "A calculation may also rest on runs that weren't added for it."]}}